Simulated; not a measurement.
{"formula": "Tl2Mn3Cl8", "space_group": "C2/m", "property": "lattice thermal conductivity", "of": {"temperature_K": 300}, "method": {"name": "the phonons' Boltzmann equation with three-phonon, four-phonon and isotope scattering but none by spins, and wave-like tunnelling between branches, on forces from r²SCAN+U+rVV10", "program": "The DFT code, phono3py 4.13 and FourPhonon 1.3, with our own scripts for the force constants", "known_error": "In our test of r²SCAN near 300 K on 7 crystals with such strongly damped phonons, it was typically a factor of 1.4 from the measured value, and mostly too low. None of those was a metal or a magnet, or held hydrogen."}, "notes": ["The crystal is taken as perfectly ordered, and any mixing of its elements on one kind of site, as in a solid solution, would usually lower the conductivity, and greatly if their masses differ widely.", "The conductivity is a mean over directions, for the perfect lattice as it is at 0 K, whether or not that survives to this temperature.", "The force constants were fitted to the forces in 54 randomly displaced supercells, with Born charges found by perturbation theory with PBEsol+U, on the crystal as relaxed in that, with a U of 3.9 eV on Mn.", "The strongest bonds set the cubic forces' share, which says little of a loosely held atom.", "The carriers' medians are weighted by the heat that each mode carries, and that of the free path needn't be the product of the other two. These medians follow whichever modes still carry the heat, so more scattering can raise them.", "Branches are counted from the lowest at each wavevector.", "The phonons' mesh has 810 wavevectors, and a listed mode's share of the heat is that of all its equivalent wavevectors together. The modes nearest Γ also stand for the longer waves that the mesh misses, so their shares, and those of the lowest frequencies, depend on the mesh.", "Tunnelling between branches is in the conductivity, and is left out of the shares of the heat and of the medians.", "An element's sites are numbered in the order in which the structure lists them.", "The heat capacity and the diffusivity too are the vibrations' alone.", "Wavevectors q are in the reciprocal axes of the conventional cell.", "The vibrations are calculated without spin–orbit coupling, which can shift them with such heavy atoms.", "The remaining notes are on the crystal's structure and ground state.", "In our tests on five chlorides and bromides, the gap in r²SCAN with a U was up to 1.5 eV too narrow.", "With spin–orbit coupling a gap in r²SCAN+U+rVV10 is usually too narrow, so it needn't be nearer the real one than the gap without.", "r²SCAN+U+rVV10 can choose the wrong magnetic order, or give one to a crystal that really has none."], "caution": "Some of these results are doubtful; see the notes after them.", "values": {"conductivity_W_per_m_K": 0.66, "conductivity_by_axis_W_per_m_K": {"a": 0.56, "b": 0.62, "c": 0.8}, "isotopically_pure_conductivity_W_per_m_K": 0.66, "conductivity_in_100_nm_grains_W_per_m_K": 0.57, "conductivity_by_axis_within_one_100_nm_grain_W_per_m_K": {"a": 0.48, "b": 0.57, "c": 0.67}, "frequency_below_which_heat_is_carried_in_100_nm_grains_cm-1": {"50%": 27, "90%": 128}, "percent_of_heat_by_the_lowest_three_branches_in_100_nm_grains": 63, "lattice_thermal_diffusivity_mm2_per_s": 0.46, "isochoric_heat_capacity_MJ_per_m3_K": 1.45, "heat_carriers": {"median_free_path_nm": 12, "median_speed_km_per_s": 1.4, "median_lifetime_ps": 8.2, "percent_of_heat_capacity_that_carries_half_the_heat": 0.77}, "frequency_below_which_heat_is_carried_cm-1": {"50%": 23, "90%": 102}, "percent_of_heat_by_frequency_cm-1": {"0 to 20": 44, "20 to 40": 29, "40 to 60": 7, "60 to 80": 5, "80 to 100": 4, "100 to 120": 1, "120 to 140": 2, "140 to 160": 1, "160 to 180": 1, "over 180": 4}, "percent_of_heat_by_branch": {"1": 23, "2": 27, "3": 19, "4": 2, "5": 1, "6": 1, "7 to 39": 26}, "modes_that_carry_the_most_heat": [{"branch": 1, "at": "q = (1/5, 0, 0)", "equivalent_wavevectors": 2, "frequency_cm-1": 1, "speed_km_per_s": 2.4, "lifetime_ps": 73, "percent_of_heat": 4.0}, {"branch": 3, "at": "q = (0, 1/9, 0)", "equivalent_wavevectors": 2, "frequency_cm-1": 14, "speed_km_per_s": 2.6, "lifetime_ps": 27, "percent_of_heat": 2.1}, {"branch": 3, "at": "q = (0, 0, 1/9)", "equivalent_wavevectors": 2, "frequency_cm-1": 19, "speed_km_per_s": 3.0, "lifetime_ps": 17, "percent_of_heat": 1.9}, {"branch": 2, "at": "q = (1/5, 1/9, 0)", "equivalent_wavevectors": 4, "frequency_cm-1": 11, "speed_km_per_s": 1.7, "lifetime_ps": 34, "percent_of_heat": 1.9}, {"branch": 3, "at": "q = (1/5, 0, 0)", "equivalent_wavevectors": 2, "frequency_cm-1": 14, "speed_km_per_s": 3.1, "lifetime_ps": 20, "percent_of_heat": 1.8}, {"branch": 3, "at": "q = (1/5, 0, −1/9)", "equivalent_wavevectors": 2, "frequency_cm-1": 20, "speed_km_per_s": 2.8, "lifetime_ps": 16, "percent_of_heat": 1.6}, {"branch": 3, "at": "q = (1/5, 1/9, −1/9)", "equivalent_wavevectors": 4, "frequency_cm-1": 23, "speed_km_per_s": 2.5, "lifetime_ps": 13, "percent_of_heat": 1.6}, {"branch": 2, "at": "q = (1/5, 0, 0)", "equivalent_wavevectors": 2, "frequency_cm-1": 8, "speed_km_per_s": 1.7, "lifetime_ps": 55, "percent_of_heat": 1.5}], "heat_capacity_weighted_anharmonic_linewidth_percent_of_frequency": 7.1, "cubic_forces_at_classical_thermal_displacements_percent_of_harmonic": 26, "four_phonon_percent_of_heat_carrying_phonons_scattering": 11, "tunnelling_percent_of_conductivity": 30}, "structure": {"cell": {"a": 15.258, "b": 7.496, "c": 6.521, "beta": 107.13}, "sites": [["Tl", "4i", 0.2649, 0, 0.8342], ["Mn", "2a", 0, 0, 0], ["Mn", "4h", 0, 0.2605, 0.5], ["Cl", "4i", 0.0962, 0, 0.3976], ["Cl", "4i", 0.394, 0, 0.5497], ["Cl", "8j", 0.0938, 0.2355, 0.8888]], "relaxed_in": "r²SCAN+U+rVV10 (U = 1.7 eV on Mn)", "starting_structure": "a calculated one from the Alexandria database"}, "ground_state": {"method": "r²SCAN+U+rVV10", "program": "dft", "energy_above_hull_meV_per_atom": 40, "magnetic_order": "antiferromagnetic"}, "notes_on_the_results": {"notes": ["The forces are those of the antiferromagnetic state that was calculated, at 0 K. Its spins then have less symmetry than the crystal, so the fit averages the force constants over their domains, and misses the harmonic forces by 0.6%. Heat that the spins carry is left out, and so is their scattering of phonons. That scattering would lower the lattice's part, above all where the spins are disordered. In our test at 300 K, MnF₂, MnO and MnTe, and NiO and Fe₂O₃ with a U, came out at 0.7 to 1.4 times their measured conductivities, but Cr₂O₃ at 3.4 times.", "The conductivity would be 9% higher without four-phonon scattering, and 1% lower in the relaxation-time approximation.", "Our own correction for the longest sound waves, which phono3py's mesh samples poorly, gives 9% of the conductivity.", "The grains' walls are taken to scatter every phonon. The conductivity in grains includes 0.20 W/(m K) of tunnelling, which was calculated again with the walls' scattering added to the modes' widths. The values by axis within one grain include tunnelling.", "Tunnelling isn't calculated again for the mean values without four-phonon scattering and with one isotope of each element, but is held at 0.20 W/(m K).", "By the fitted force constants, the lowest optical mode at Γ is 31 cm⁻¹, moving the atoms mostly along b, with 80% of its kinetic energy on Tl and 15% on Cl (13% on Cl3); and the lowest mode of the waves that double the cell, at q = (1/2, 1/2, 0), is 22 cm⁻¹, with 72% of its kinetic energy on Tl, 18% on Cl (12% on Cl3) and 11% on Mn. Under 40 cm⁻¹ the fit can be off by tens of cm⁻¹, and can hide a weak instability. A mode can be low because its atoms are heavy, so these shares needn't show which atom is held most loosely.", "At 300 K its phonons are strongly damped. Heat then also shifts their frequencies, which is left out, and can change the value by a third or more.", "A separate calculation of its harmonic spectrum, by frozen waves, found no imaginary mode at its own wavevectors."]}, "run_times": {"this_property": ["Drawing of randomly displaced supercells: 2 s on 4 vCPUs (AMD EPYC).", "r²SCAN+U+rVV10 single point, 58 runs (spin-polarised): from 14 s (104 atoms, 1 k-point) to 2.0 min (130 atoms, 2 k-points) on 16 vCPUs, summing to 50 min.", "PBEsol+U single point (26 atoms, 18 k-points, spin-polarised): 8 s on 16 vCPUs (Intel Xeon).", "PBEsol+U relaxation, 2 runs (26 atoms, spin-polarised): 34 s (18 k-points, 6 steps) and 34 s (60 k-points, 2 steps) on 16 vCPUs (Intel Xeon).", "PBEsol+U single point with band energies, 3 runs (26 atoms, 60 k-points, spin-polarised): from 59 s (bands at 63 k-points) to 2.8 min (bands at 88 k-points) on 16 vCPUs (Intel Xeon), summing to 4.9 min.", "PBEsol+U DFPT permittivity and Born charges with their ground state (26 atoms, 16 k-points, further k-points of its own for the field's response, spin-polarised): 86 s on 16 vCPUs (Intel Xeon).", "phono3py and FourPhonon, phonon Boltzmann transport with three-phonon scattering and randomly sampled four-phonon processes, after a fit of force constants to given forces (13 atoms, 810 three-phonon q-points): 6.5 min on 16 vCPUs (Intel Xeon).", "Together these used 17 vCPU-hours."]}}